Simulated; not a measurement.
{"formula": "Cs2Ni2PtSe4", "space_group": "Fmmm", "property": "band gap", "method": {"name": "HSE06, without phonons or spin–orbit coupling, but for the values that name the coupling", "program": "dft", "known_error": "In our tests on eight compounds of Cr, Fe, Co or Ni without moments, HSE06's gap was always wider than the measured one, by 0.5 to 2.3 eV, about as much as it lay above plain r²SCAN's."}, "notes": ["HSE06's band edges were sought on its k-mesh, at points where the ground state's bands lie at or near their edges, and where its own levels pointed to a narrower gap. So a place that symmetry doesn't fix is usually taken from those bands, and is only rough.", "The change that spin–orbit coupling makes to the gap is from HSE06 made self-consistent with it.", "Coordinates of k are in the reciprocal axes of the conventional cell."], "values": {"band_gap_eV": 1.94, "gap_type": "indirect", "valence_top_at": "near k = (0.2, 1, 0.33)", "conduction_bottom_at": "near k = (0.2, 0.6, 1)", "least_direct_gap_eV": 2.08, "least_direct_gap_at": "zone-boundary point k = (0, 1, 0)", "band_gap_with_spin_orbit_eV": 1.9, "least_direct_gap_with_spin_orbit_eV": 2.0}, "structure": {"cell": {"a": 6.149, "b": 11.07, "c": 14.02}, "sites": [["Cs", "8i", 0, 0, 0.3436], ["Ni", "8e", 0.25, 0.25, 0], ["Pt", "4a", 0, 0, 0], ["Se", "16m", 0, 0.174, 0.1098]], "relaxed_in": "r²SCAN+rVV10", "starting_structure": "a calculated one from the Open Quantum Materials Database"}, "ground_state": {"method": "r²SCAN+rVV10", "program": "dft", "energy_above_hull_meV_per_atom": 1, "band_gap_eV": 1.04, "band_gap_with_spin_orbit_eV": 1.02, "magnetic_order": "none"}, "run_times": {"this_property": ["HSE06 single point with band energies, 2 runs (9 atoms): 14 s (3×3×3 k-mesh, bands at 5 k-points) and 21 s (75 k-points, bands at 9 k-points) on 16 vCPUs (AMD EPYC).", "HSE06+SOC single point with band energies (9 atoms, 3×3×3 k-mesh, bands at 5 k-points): 1.7 min on 16 vCPUs (AMD EPYC).", "Together these used 37 vCPU-minutes."]}}